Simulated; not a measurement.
{"formula": "CdSnAs2", "space_group": "I-42d", "property": "core-level shift in X-ray photoemission", "of": {"line": "Sn 3d", "reference": "white tin, in space group 141"}, "method": {"name": "r²SCAN without spin–orbit coupling, with a core electron taken out of one atom in a supercell of 64 atoms, and the valence electrons relaxed (ΔSCF). Our own script subtracts the reference crystal's result", "program": "VASP 6.6.1", "known_error": "In our tests on 43 lines of metals it missed the measured shifts by 0.3 eV on average, and Pd's and Pt's in intermetallics were about 0.6 too high."}, "notes": ["A positive shift is a higher binding energy than the reference's. The initial-state part is from the level's depth in the ground state, and the screening part is positive where the hole is screened less well than in the reference. Satellites, vibrations and surfaces are left out.", "The level's depth is from the crystal's own cell, and the screening part from two runs of the supercell with the same settings, with the hole and without. There the hole's atom is a species of its own, and the others may have softer PAW files.", "The reference was calculated at its measured structure."], "caution": "Some of these results are doubtful; see the notes after them.", "structure": {"cell": {"a": 6.116, "c": 11.964}, "sites": [["Cd", "4a", 0, 0, 0], ["Sn", "4b", 0, 0, 0.5], ["As", "8d", 0.2541, 0.25, 0.125]], "relaxed_in": "r²SCAN+rVV10", "starting_structure": "a calculated one from the Materials Project"}, "values": {"binding_energy_from_the_fermi_level_eV": 485.48, "binding_energy_shift_eV": 0.58, "initial_state_part_eV": 0.16, "screening_part_eV": 0.42, "counted_from": "the Fermi level", "reference_counted_from": "the Fermi level"}, "ground_state": {"method": "r²SCAN+rVV10", "program": "our DFT code", "energy_above_hull_meV_per_atom": 0, "magnetic_order": "none"}, "notes_on_the_results": {"notes": ["The crystal has too few states at the Fermi level to take the hole's electron, so the supercell is left charged, with no correction for that. The energies may be too low by 0.1 to 0.3 eV.", "The remaining notes are on the crystal's structure and ground state.", "The ground state's bands, in r²SCAN+rVV10, touch or overlap only slightly, and that functional can close a real gap."]}, "run_times": {"this_property": ["VASP, r²SCAN ground state with its core levels, 2 runs: 51 s (2 atoms, 4,320 k-points) and 1.9 min (8 atoms, 432 k-points) on 16 vCPUs (AMD EPYC).", "VASP, r²SCAN ΔSCF core-level binding energy from a ground state and a core-hole run, 3 runs: from 2.8 min (32 atoms, 3×3×3 k-mesh) to 14 min (64 atoms, 16 k-points) on 16 vCPUs (AMD EPYC), summing to 26 min.", "Together these used 7.6 vCPU-hours.", "Its runs, timed or not, include those on its reference."]}}